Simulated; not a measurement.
{"formula": "ZrO2", "space_group": "P4_2/nmc", "property": "point defect", "of": {"defect": "interstitial Zr"}, "method": {"name": "r²SCAN supercell at one k-point, searched from several starting structures in PBEsol, relaxed in VASP, given its energies by single points in our DFT code, corrected for its size, and set against HSE06's band edges, with VASP's changes of energy in a larger supercell of 144 atoms", "program": "VASP 6.6.1 for the supercells' structures, with our DFT code for their energies, our DFT code for the band edges and the permittivity, and pydefect 0.10.1 for the correction", "known_error": "This sort of defect wasn't checked systematically, but donors' levels deeper than 0.1 eV were 0.4 eV from measured ones on average, and anion vacancies' 0.6 eV; formation energies were 0.5 eV off for Schottky and Frenkel pairs, nearly all in halides, and a like calculation of neutral oxygen vacancies was 0.8 eV off; those tests had no larger supercell. All those tests but the oxygen vacancies' had VASP's energies for the supercells, and not our DFT code's. The cells weren't relaxed again in our DFT code, which would usually change the energies only slightly. A capture's relaxation and emission peak are more sensitive to that."}, "notes": ["Charges from +4 to 0 were calculated, in a supercell of 60 atoms whose images lie 9.6 Å apart. There, at one mean-value k-point, away from Γ, VASP relaxed nine defect structures with PBEsol, and then, with r²SCAN, the best at each charge that the defect held. A relaxation stops, often at its first step in the second functional, once it is predicted to gain under 4 meV more in the first or 8 meV in the second, and that gain is counted. One that runs out of steps may have up to 50 meV left. The size correction (after Kumagai and Oba) uses a static permittivity of 18 to 75 by axis.", "The remaining notes are on the crystal's structure and ground state.", "The gap in r²SCAN is typically 20 to 30% too narrow, by our tests."], "caution": "Some of these results are doubtful; see the notes after them.", "structure": {"origin_choice": 2, "cell": {"a": 3.601, "c": 5.228}, "sites": [["Zr", "2a", 0.75, 0.25, 0.75], ["O", "4d", 0.25, 0.25, 0.0532]], "relaxed_in": "r²SCAN", "starting_structure": "a calculated one from the Materials Project"}, "values": {"host_band_gap_eV": 5.71, "stable_charges": [4, 2, 1, 0], "further_charges_may_be_stable": true, "transition_levels": [{"charges": "+4/+2", "above_valence_band_eV": 3.74, "below_conduction_band_eV": 1.97}, {"charges": "+2/+1", "above_valence_band_eV": 4.06, "below_conduction_band_eV": 1.65}, {"charges": "+1/0", "above_valence_band_eV": 4.18, "below_conduction_band_eV": 1.52}], "formation_energy_with_fermi_level_at_valence_band_top_eV": {"+4": -12.02, "+3": -8.27, "+2": -4.54, "+1": -0.48, "0": 3.7}, "formation_energy_with_fermi_level_in_mid_gap_eV": -0.61, "growth_for_these_energies": {"favours_the_defect": "most", "chemical_potentials_from_elements_at_0_K_eV": {"Zr": -0.47}, "in_equilibrium_with": ["solid ZrO (structure by analogy)"]}, "opposite_growth": {"chemical_potentials_from_elements_at_0_K_eV": {"Zr": -8.95}, "in_equilibrium_with": ["O₂ gas at 1000 K and 1 bar"], "adds_to_formation_energy_eV": 8.47}, "unpaired_electrons": {"+4": 0, "+2": 0, "+1": 1, "0": 0}}, "ground_state": {"method": "r²SCAN", "program": "our DFT code", "energy_above_hull_meV_per_atom": 27, "magnetic_order": "none"}, "notes_on_the_results": {"notes": ["Aligned by the mean electrostatic potential, HSE06's valence-band top lies 0.73 eV below r²SCAN's, and its conduction-band bottom 0.39 eV above r²SCAN's, whose gap is 4.59 eV with the supercell's settings. Unless it is said below, a deep level stays put while those edges move, so its depth changes by that edge's shift.", "The formation energies and levels are from single points in our DFT code with r²SCAN, at the same k-point, on the structures that VASP relaxed: the perfect cell's and the defect's at charges of +4, +3, +2, +1 and 0. The elements' energies are our DFT code's too, as the chemical potentials are. The structures, the spins, the orbitals that decide which states count, the changes in the larger supercell and the relaxation that follows a capture are VASP's. So are r²SCAN's own gap and band edges above, and the energy by which the perfect crystal traps a carrier, which therefore compares only roughly with the energies here.", "With r²SCAN, VASP also relaxed the states that are stable or nearly so in a larger supercell, of 144 atoms whose images lie 12.7 Å apart, and corrected them likewise. That changed their energies by −0.53 eV at +4, −0.09 eV at +3, +0.13 eV at +2, +0.14 eV at +1 and +0.14 eV at 0. The results include those changes, while the structures, the relaxation that follows a capture and any other state's energy are the first cell's. Counting from the valence-band top, the first cell alone gave (+4/+3) at 3.31 eV; (+3/+2) at 3.50 eV; (+2/+1) at 4.06 eV; (+1/0) at 4.18 eV. A still larger cell might move the formation energy by up to as much again, either way.", "The level (+4/+2) takes more than one electron at once, but there the charge +3 lies 0.01 eV higher, so near that a negative U isn't shown.", "At a charge of +4, it has 8 O at 2.07 to 2.31 Å. At a charge of +2, it has 8 O at 2.20 to 2.26 Å. At a charge of +1, with one unpaired electron and 46% of the atoms' spin on one Zr, it has 8 O at 2.21 to 2.31 Å. At a charge of 0, it has 8 O at 2.22 to 2.32 Å.", "From its element at 0 K, whatever else that would form, it costs 0.47 eV less.", "No figures are given for its capture of a hole at a charge of +2, since the larger supercell changed the energies of the two charges very unequally, but the atoms' relaxation between them was calculated only in the smaller one.", "Where Zr has a partly filled d or f shell, its levels are less sure, since r²SCAN misplaces such a shell. No run was made at a negative charge, since the search stops where PBEsol shows no level of the defect's own for more electrons, so such a state isn't ruled out.", "O₂ is taken as no richer than at 1000 K and 1 bar, and all else is at 0 K. With the Fermi level less than 3.00 eV above the valence-band top its energy is below zero, so it would form until it had pushed the Fermi level back.", "The size correction reaches 2.6 eV in the first supercell, so the energy at a charge of +4 and +3 is less sure. The charge +1 is stable by only 0.06 eV, which is within this method's error, so it may not be stable at all. Each charge's spin was chosen in PBEsol, at a k-point that splits degenerate levels, so a higher one may be the true one. Only the nearest neighbours are listed, so longer bonds may be left out. HSE06 often makes so wide a gap too narrow, by a few tenths of an eV or, in the widest, by over 2 eV, so levels may lie further from one edge or both than is given, and one just inside the true gap may be missed. The edges' error also passes into the formation energies of charged states, and of those with a shallow or localised carrier.", "The remaining notes are on the crystal's structure and ground state.", "The crystal lies 27 meV per atom above another structure of this formula, a measured one (COD 2300296) in space group P2_1/c."]}, "run_times": {"this_property": ["Our DFT code, r²SCAN single point, 7 runs: from 6 s (6 atoms, 150 k-points) to 2.2 min (61 atoms, 1 k-point, spin-polarised, charged cell) on 4 vCPUs (Intel Xeon), summing to 5.0 min.", "Our DFT code, HSE06 single point with band energies (6 atoms, 72 k-points, bands at 4 k-points): 11 s on 16 vCPUs (AMD EPYC).", "Our DFT code, r²SCAN single point with band energies (6 atoms, 256 k-points, bands at 4 k-points): 9 s on 4 vCPUs (Intel Xeon).", "Our DFT code, r²SCAN DFPT Γ-point phonons, permittivity and Born charges with their ground state (6 atoms, 150 k-points, further k-points of its own for the field's response): 19 s on 4 vCPUs (AMD EPYC).", "pydefect, finite-size charge corrections, 19 runs: 2 to 4 s each on 4 vCPUs, summing to 44 s.", "Its runs, timed or not, include those on the perfect crystal, and any on an element, but not those behind its hull of competing phases."]}}